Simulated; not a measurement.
{"fragment": "NH3", "formula": "H3N", "covered_by": "Me-amd*, 4 in the cell, or 2.4 a nm²", "abbreviations": {"Me-amd": "N,N'-dimethylacetamidinate, C4H9N2"}, "face": "Ru(10-15)", "about": "Part of a network of reactions for the thermal atomic layer deposition of Ru on itself. The slab was cut from the crystal at rev-vdW-DF2's lattice (a = 2.711, c = 4.276 Å), and is 7.2 Å thick, with its lowest 50% of atoms held. It has narrow (0001) terraces, between steps of both close-packed sorts. In rev-vdW-DF2's tests of this slab with Cl, CO and an adatom, a finer k-mesh than the energies' moved an energy of adsorption by up to 0.01 eV (0.6%), a wider cell (where the site was the same) by 0.01 eV (0.6%), and more held layers by 0.13 eV (7.0%), where the percentages are of those energies' mean size.", "method": "Plane-wave PAW DFT in our DFT code. rev-vdW-DF2 made the structures and vibrations, from starts that learned potentials proposed, and r²SCAN+rVV10, optB88-vdW and RPBE are single points on those structures. optB88-vdW is close kin to rev-vdW-DF2, so their agreement shows little. RPBE has no dispersion, so it binds large fragments too weakly, to the slab and to each other. A star marks what is adsorbed. Energies are electronic, with no zero-point energy unless they say so. PET-MAD ran with D3 dispersion. The slab is Ru100, with its lowest 50 atoms held, in a cell of 1.69 nm² by 25 Å, with a dipole correction. Its k-mesh is 2×2 shifted for structures and 2×2 shifted for energies, which are extrapolated from a Gaussian smearing of 0.2 eV. Each energy had a search for lower electronic states. rev-vdW-DF2's also tested for a magnet, and the other methods have spin only where it found one. In a bond or a structure the slab's atoms are marked (s) and the layer's (l), and z is from the slab's highest atom under the layer alone. Atoms count as bonded within 1.22 times the sum of their covalent radii plus 0.1 Å, and hollows of different stacking aren't told apart. Wavenumbers are with the slab held still, so by the reduced mass the stretch of a bond to one of its atoms is too low, by up to about half where that atom is much the lighter. The layer is held still too, so the stretch of a heavy atom's bond to one of its light atoms can be several times too low. The layer's copies are spectators, and whatever the equation names is added to them. Every structure has that same count, which stay whole on the slab but are arranged anew, and its energy is taken against the layer alone, as its own search arranged it, which needn't be the lowest way. What is added can squeeze the spectators into the rest of a small cell, which can cost more than on a wide face at this coverage. Only a metal atom that is added, bare or in a complex, may bond to spectators, and not if one of its ligands is their like. Any other bond to one counts as another species, and so as another step. Whether such a layer would form, or last at a process's temperature, isn't tested here.", "the_layer_alone_in_rev-vdW-DF2": {"copies_by_their_bonds": {"N to 1 Ru (×2)": 4}}, "known_errors": ["Against 9 binding energies of H, O and small molecules on Ru, Rh and Ir, derived from measurements, the mean absolute error was 0.33 eV (29% of the mean size) in rev-vdW-DF2, 0.49 (43%) in r²SCAN+rVV10, 0.33 (29%) in optB88-vdW and 0.29 (25%) in RPBE. In rev-vdW-DF2, all of them were too strong. RPBE's error is mostly that of NH₃ and two alkanes, which it binds too weakly or not at all. In rev-vdW-DF2, 7 differences between them of over 0.2 eV (0.61 on average) were 25% off, and 100% had the right sign. So rev-vdW-DF2 missed our pass mark (0.2 eV and 25%, with differences under 50% off and 85% right in sign). Trends between faces are barely tested. No measured case had a halogen, a precursor or a large ligand, or was on Mo or a compound.", "That check is of clean faces. Among spectators only two values were checked, water's binding among O on Ru and CO's barrier to burning among O on Rh (with 0.44 of a layer, against the measured 0.5), and the mean absolute error was 0.18 eV (20% of the mean size) in rev-vdW-DF2, 0.33 (37%) in r²SCAN+rVV10, 0.18 (21%) in optB88-vdW and 0.27 (30%) in RPBE. These are too few for a pass.", "A lower arrangement may exist. A fragment that is no step's reactant has seldom had such a start.", "Of 161 random states and tops on covered faces, a search twice as long from another seed found one lower by over 0.1 eV for 29 (18%), by 1.12 eV at most, and only a higher one for 25. It found one for 1 of the 2 that had none.", "In 14 random cases with no spin in the narrower cells, VASP's r²SCAN+rVV10 gave the saddles' heights over their two ends within 0.008 eV of this program's on average (1.0% of their mean size), and 0.04 eV at worst."], "search": "The learned potential PET-MAD relaxed 66 starts, and then 32 changes to the lowest. Another learned potential relaxed the lowest again. DFT relaxed 4 of the proposed structures.", "reaction": "NH3(g) → NH3*", "its_energy_eV": {"covered": {"rev-vdW-DF2": -0.93, "r²SCAN+rVV10": -1.04, "optB88-vdW": -0.95, "RPBE": -0.17, "range": "0.87 eV, 113% of their mean size (0.11 eV without RPBE)", "signs": "agree"}, "clean": {"rev-vdW-DF2": -1.35, "r²SCAN+rVV10": -1.48, "optB88-vdW": -1.33, "RPBE": -0.85}}, "rise_from_the_clean_face_eV": {"rev-vdW-DF2": 0.42, "r²SCAN+rVV10": 0.45, "optB88-vdW": 0.38, "RPBE": 0.67, "range": "0.29 eV, 60% of their mean size (0.07 eV without RPBE)", "signs": "agree"}, "in_rev-vdW-DF2": {"bonded": "N to 1 Ru", "bonded_on_the_clean_face": "N to 1 Ru", "bonds_to_the_slab_Å": {"N1–Ru(s)": [2.21]}, "own_bonds_Å": {"N1–H2": 1.03, "N1–H3": 1.03, "N1–H4": 1.03}, "bader_charge_e": 0.1, "bader_charges_e": {"N1": -1.03, "H2": 0.37, "H3": 0.37, "H4": 0.39}, "work_function_eV": {"the_layer_alone": 2.95, "with_it": 2.83}, "wavenumbers_cm-1": "127 147 196 347 594 609 1082 1542 1565 3263 3380 3414", "to_the_nearest_spectators_Å": ["H4–N(l) 2.41", "H3–N(l) 2.81", "H3–H(l) 3.29"], "structure_Å": "N1 0.00 0.00 1.21; H2 0.80 -0.59 1.47; H3 -0.81 -0.21 1.80; H4 0.26 0.99 1.31; Ru(s) -0.46 -0.36 -0.91; N(l) 1.10 3.16 1.93; N(l) -3.62 -0.21 1.80; H(l) -1.48 -3.43 1.98"}, "notes": ["Some of the clean face's values are from a cell of another width."], "run_times": ["a search for a fragment's layers with the learned potential PET-MAD (220 atoms): 7,335 s on 16 vCPUs (AMD EPYC).", "anneals by molecular dynamics, and relaxations with a learned potential, and not DFT (160 atoms): 135 s on one shared H100.", "relaxations with a learned potential, and not DFT, 2 runs (160 to 164 atoms): 3 to 4 s each on one shared H100.", "rev-vdW-DF2 relaxation of a slab in our DFT code, 8 runs (160 to 164 atoms): 460 to 1,105 s each on 16 vCPUs (AMD EPYC).", "rev-vdW-DF2 single point on a slab in our DFT code, with a search for lower electronic states, 3 runs (160 to 164 atoms): 194 to 1,328 s each on 16 vCPUs (AMD EPYC, Intel Xeon).", "a search for a fragment's poses with the learned potential PET-MAD (104 atoms): 125 s on 16 vCPUs (Intel Xeon).", "a search for a fragment's poses among spectators with the learned potential PET-MAD (164 atoms): 1,522 s on 16 vCPUs (Intel Xeon).", "r²SCAN+rVV10 single point on a slab in our DFT code, with a search for lower electronic states, 2 runs (160 to 164 atoms): 316 to 388 s each on 16 vCPUs (AMD EPYC).", "optB88-vdW single point on a slab in our DFT code, with a search for lower electronic states, 2 runs (160 to 164 atoms): 80 to 119 s each on 16 vCPUs (AMD EPYC, Intel Xeon).", "RPBE single point on a slab in our DFT code, with a search for lower electronic states, 2 runs (160 to 164 atoms): 51 to 56 s each on 16 vCPUs (AMD EPYC).", "rev-vdW-DF2 force constants of an adsorbate by finite differences in our DFT code (164 atoms): 1,037 s on 16 vCPUs (AMD EPYC)."]}